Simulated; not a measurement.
{"formula": "Sc6Fe2Ga", "space_group": "Immm", "property": "electric field gradients and quadrupole couplings", "method": {"name": "r²SCAN", "program": "dft", "known_error": "In our tests on 74 crystals, none a known magnet or with a U, 83 quadrupole couplings lay typically 10% from the measured ones, but small ones can be far off, and in four salts with nearly degenerate d orbitals Fe's Mössbauer splittings were mostly 1.6 to 3 times too large."}, "notes": ["The gradients are for atoms at rest. Vzz is the tensor's principal value of largest size. A coupling is the size of eQVzz/h, for the isotope's tabulated quadrupole moment Q (Stone, IAEA, INDC(NDS)-0833, 2021). A site's number counts its element's sites in the structure's order.", "The gradients are those of the magnetic state, whose order, uneven filling of the orbitals or slight distortion can give a site a gradient or an asymmetry that the structure's symmetry forbids. Where it makes a site's atoms differ, the largest is given. An NQR line leaves out the hyperfine field of that order, which would split it.", "The remaining notes are on the crystal's structure and ground state.", "r²SCAN puts the magnetic metals Cr, Fe and Co too low in energy beside many of their compounds, so one that has been made can seem unstable, most of all where that element is among its competing phases.", "r²SCAN can give a metal moments that are too large, or that the real one lacks, and can choose the wrong order."], "caution": "Some of these results are doubtful; see the notes after them.", "structure": {"cell": {"a": 8.8, "b": 8.92, "c": 9.219}, "sites": [["Sc", "8l", 0, 0.2079, 0.1819], ["Sc", "8m", 0.2962, 0, 0.2403], ["Sc", "8n", 0.3168, 0.2782, 0], ["Fe", "4e", 0.1291, 0, 0], ["Fe", "4i", 0, 0, 0.3822], ["Ga", "2b", 0, 0.5, 0.5], ["Ga", "2d", 0.5, 0, 0.5]], "relaxed_in": "r²SCAN", "starting_structure": "a calculated one from the Alexandria database"}, "values": {"sites": {"Sc1": {"Vzz_1e21_V_per_m2": -0.97, "asymmetry": 0.6, "isotope": "45Sc", "quadrupole_coupling_size_MHz": 5.14, "highest_NQR_line_MHz": 1.06}, "Sc2": {"Vzz_1e21_V_per_m2": -2.21, "asymmetry": 0.99, "isotope": "45Sc", "quadrupole_coupling_size_MHz": 11.8, "highest_NQR_line_MHz": 2.25}, "Sc3": {"Vzz_1e21_V_per_m2": -3.9, "asymmetry": 0.31, "isotope": "45Sc", "quadrupole_coupling_size_MHz": 20.7, "highest_NQR_line_MHz": 4.4}, "Fe1": {"Vzz_1e21_V_per_m2": 5.68, "asymmetry": 0.33}, "Fe2": {"Vzz_1e21_V_per_m2": -3.38, "asymmetry": 0.44}, "Ga1": {"Vzz_1e21_V_per_m2": -1.4, "asymmetry": 0.22, "Vzz_axis": "along b", "isotope": "69Ga", "quadrupole_coupling_size_MHz": 5.77, "highest_NQR_line_MHz": 2.91}, "Ga2": {"Vzz_1e21_V_per_m2": -3.85, "asymmetry": 0.51, "Vzz_axis": "along c", "isotope": "69Ga", "quadrupole_coupling_size_MHz": 15.9, "highest_NQR_line_MHz": 8.29}}}, "ground_state": {"method": "r²SCAN", "program": "dft", "energy_above_hull_meV_per_atom": 54, "magnetic_order": "ferromagnetic"}, "notes_on_the_results": {"notes": ["By Löwdin's projections, Ga1's p orbital along the axis of Vzz holds 1.02 electrons, and the two across it 1.00 each on average; Ga2's p orbital along the axis of Vzz holds 1.09 electrons, and the two across it 1.03 each on average. These counts move charge from anions to cations, so they compare only between sites with like neighbours, and to about 0.03 electron. In our tests an imbalance of under 0.2 electron followed the gradient poorly.", "At Sc1, Sc2, Sc3, Fe1 and Fe2, a coarser mesh of k-points may change the gradient by up to a quarter, or by 0.04 × 10²¹ V/m² where it is small.", "Where the asymmetry is near 1, Vzz's sign and axis say little."]}, "run_times": {"this_property": ["r²SCAN single point with electric field gradients, 2 runs (18 atoms, spin-polarised): 94 s (256 k-points) and 3.1 min (500 k-points) on 16 vCPUs (Intel Xeon).", "r²SCAN single point (18 atoms, 256 k-points, spin-polarised): 3.3 min on 16 vCPUs (Intel Xeon).", "Together these used 2.1 vCPU-hours."]}}